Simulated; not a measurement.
{"formula": "UPu2HfN4", "space_group": "P2/m", "property": "band gap", "method": {"name": "HSE06, without phonons or spin–orbit coupling", "program": "dft", "known_error": "In our tests HSE06 left no gap in two magnets that are measured to have one of about 1 eV or more."}, "notes": ["The calculation keeps the crystal's symmetry, so it could miss a gap that needs orbitals or charges to order, or atoms to pair.", "The remaining notes are on the crystal's structure and ground state.", "A partly filled 5f shell has several states in r²SCAN, and a calculation can end in one that is up to 0.1 eV per atom above the lowest, with another gap and another ranking of the magnetic orders. In our tests, r²SCAN's volumes for metals with moments on uranium, plutonium or americium ran from 6% too small to 15% too large. In our tests against measurement, r²SCAN bound U₂N₃ too strongly, by 0.12 to 0.15 eV per atom, though it had UN's formation energy right.", "The ground state's moments on uranium and plutonium are the spins alone, without the orbital moments that spin–orbit coupling brings. The real moments on uranium and plutonium, and their order, may be quite different, and in many such metals they vanish.", "r²SCAN can give a metal moments that are too large, or that the real one lacks, and can choose the wrong order."], "caution": "The crystal's structure or ground state is in some doubt; see the notes after the results.", "structure": {"cell": {"a": 5.86, "b": 3.368, "c": 6.023, "beta": 108.13}, "sites": [["U", "1a", 0, 0, 0], ["Pu", "1f", 0, 0.5, 0.5], ["Pu", "1g", 0.5, 0, 0.5], ["Hf", "1e", 0.5, 0.5, 0], ["N", "2m", 0.2698, 0, 0.79], ["N", "2n", 0.2521, 0.5, 0.2168]], "relaxed_in": "r²SCAN", "starting_structure": "a calculated one from the Alexandria database"}, "values": {"band_gap_eV": 0.0}, "ground_state": {"method": "r²SCAN", "program": "dft", "energy_above_hull_meV_per_atom": 4, "band_gap_eV": 0.0, "band_gap_with_spin_orbit_eV": 0.0, "magnetic_order": "ferrimagnetic"}, "notes_on_the_results": {"notes": ["Neither spin has a gap at the Fermi level in HSE06.", "The remaining notes are on the crystal's structure and ground state.", "DFT can miss strong correlation in the 5f bands of uranium and plutonium, so the real states at the Fermi level may be quite different."]}, "run_times": {"this_property": ["HSE06 single point with band energies (8 atoms, 128 k-points, bands at 10 k-points, spin-polarised): 14 min on 16 vCPUs (Intel Xeon).", "PBEsol+U single point, 3 runs (8 atoms, 45 k-points, spin-polarised): 21 s to 2.3 min each on 4 vCPUs (Intel Xeon), summing to 3.0 min.", "PBEsol+U search for the lowest filling of the orbitals (8 atoms, 45 k-points, spin-polarised, light settings): 5.1 min on 4 vCPUs (Intel Xeon).", "HSE06 single point with band energies, with its SCF unconverged, 6 runs (8 atoms, 128 k-points, bands at 10 k-points, spin-polarised): 2.4 to 5.1 min each on 16 vCPUs (Intel Xeon), summing to 21 min.", "Together these used 9.7 vCPU-hours."]}}